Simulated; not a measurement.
{"formula": "Mn3CrTe8", "space_group": "R-3m", "property": "magnetic moments under pressure", "method": {"name": "r²SCAN+rVV10, from cells of slightly less and more volume with the shape and atoms relaxed, at 0 K", "program": "dft", "known_error": "In our tests of r²SCAN on three strongly magnetic metals, the net moment's fall with pressure was within 12% of the measured one in two of them, but three times too small in YFe₂, and in 29 crystals whose d ln m/d ln V was 1 or more, another meta-GGA found no magnetic order in half, and typically differed by a factor of two in the rest."}, "notes": ["Its molecules, chains or layers are only weakly bound to one another, so the modulus, and any slope per GPa, is rough.", "The values leave out spin–orbit coupling.", "The remaining notes are on the crystal's structure and ground state.", "r²SCAN+rVV10 can give a metal moments that are too large, or that the real one lacks, and can choose the wrong order."], "caution": "Some of these results are doubtful; see the notes after them.", "structure": {"cell": {"a": 7.674, "c": 19.061}, "sites": [["Mn", "9d", 0.5, 0, 0.5], ["Cr", "3b", 0, 0, 0.5], ["Te", "6c", 0, 0, 0.2471], ["Te", "18h", 0.1667, 0.8333, 0.0856]], "relaxed_in": "r²SCAN+rVV10", "starting_structure": "a calculated one from the Alexandria database"}, "values": {"log_moment_slope_with_log_volume": 0.45, "hydrostatic_bulk_modulus_GPa": 27.8}, "ground_state": {"method": "r²SCAN+rVV10", "program": "dft", "energy_above_hull_meV_per_atom": 9, "magnetic_order": "ferromagnetic"}, "notes_on_the_results": {"notes": ["With 2% less and more volume (steps of 0.02 in ln V), and the shape and atoms relaxed, in the same magnetic order, the pressure changes by +0.61 and −0.50 GPa, which is a bulk modulus of 27.8 GPa. Each 1% of volume changes a by 0.23% and c by 0.53%.", "The integral of the spin density's size, which is 1.43 μB per atom, changes by −0.88% when squeezed and by +0.92% when stretched, so d ln m/d ln V is 0.45. The net moment changes by +0.037 and −0.063 μB per formula unit.", "Its elastic constants give a hydrostatic bulk modulus of 29.8 GPa instead, so the modulus and any slopes are rough."]}, "run_times": {"this_property": ["r²SCAN+rVV10 relaxation in a fixed cell, 7 runs (12 atoms, 7×7×7 k-mesh, spin-polarised): from 19 s (1 step) to 41 s (3 steps) on 16 vCPUs, summing to 3.8 min."]}}